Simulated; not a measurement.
{"formula": "Ti3Rh2Si3", "space_group": "Cmcm", "property": "optical response and colour of a metal", "method": {"name": "r²SCAN", "program": "dft", "known_error": "In our tests on 21 metals, its reflectance near 633 nm missed the measured one by 4 percentage points in the median, but by 19 to 28 in copper, TiN and AuAl₂, and in an earlier test by 38 in VN."}, "notes": ["The spectrum is that of independent particles, without local fields or spin–orbit coupling. The free electrons' damping isn't calculated, but taken as 0.1 eV. The transitions between bands are smeared by 0.1 eV, and their lifetimes, which would smooth peaks and dips, are left out.", "A reflectance is a flat surface's at normal incidence, and the colour is that of its mirror reflection in daylight. They and ε are means over polarisations. The film is free-standing and has that mean ε, and the sunlight is AM1.5G. The sphere is far smaller than the wavelength, and a value for a range is a mean over photon energy.", "The lowest plasmon is taken as the first energy at which ε₁ rises through zero with an ε₂ under 2, or under 5 if that zero is sharp. The strongest peak of energy loss can lie far higher. Over 8 eV ε₁ often grazes zero, so the plasmon can be many eV wide, and another zero could have counted. Its energy hasn't been tested against measurement."], "values": {"unscreened_plasma_energy_of_free_electrons_eV": 2.98, "least_unscreened_plasma_energy_over_polarisations_eV": 2.91, "polarisation_of_plasmon_and_onset": "none, as they are those of the mean ε", "lowest_plasmon_eV": 19.7, "interband_onset_eV": null, "reflectance_percent": {"450 nm": 49, "550 nm": 54, "633 nm": 53, "650 nm": 53}, "permittivity_at_633_nm": {"ε1": 4.4, "ε2": 23}, "interband_ε2": {"0.5 eV": 51, "0.75 eV": 31, "1 eV": 26, "1.25 eV": 28, "1.5 eV": 27, "2 eV": 23, "3 eV": 14, "5 eV": 9.9}, "colour_CIELAB": {"L*": 78, "a*": -2, "b*": 4, "C*": 5}, "sunlight_absorbed_by_an_opaque_piece_percent": 45, "daylight_through_a_10_nm_film_percent": 21, "width_of_hyperbolic_range_eV": 0.0, "absorption_of_a_small_sphere_in_water_um2_per_um3": {"400 to 700 nm": 14, "700 to 1350 nm": 4.6}, "mean_interband_ε2_from_800_to_2500_nm": 30}, "structure": {"cell": {"a": 3.77, "b": 10.037, "c": 12.42}, "sites": [["Ti", "4c", 0, 0.1449, 0.25], ["Ti", "8f", 0, 0.433, 0.1167], ["Rh", "8f", 0, 0.275, 0.5867], ["Si", "4c", 0, 0.8552, 0.25], ["Si", "8f", 0, 0.1008, 0.0447]], "relaxed_in": "r²SCAN", "starting_structure": "a guess, made by putting other elements into a known structure and scaling its cell"}, "ground_state": {"method": "r²SCAN", "program": "dft", "energy_above_hull_meV_per_atom": 53, "magnetic_order": "none"}, "notes_on_the_results": {"notes": ["The free electrons' plasma energy is 2.98 eV (3.0 along a, 2.9 along b and 3.0 along c). The mean ε₁ first rises through zero at 0.82 eV, but with an ε₂ of 29 that is too damped to count as a plasmon. The lowest zero that is sharp, or has little loss, is the plasmon at 19.70 eV.", "The mean ε₂ of the transitions between bands is already over 1 at 0.3 eV, the lowest energy that is looked at, so no onset is given. A clear window, in which it stays under 1 just above the plasmon, is looked for only where the plasmon lies under 5 eV.", "At 633 nm, depending on the polarisation, it reflects 53% along a, 55% along b and 51% along c, a contrast of 4 points.", "The absorption of a small sphere of it in water has no strong, clear peak between 0.5 and 5 eV, but rises to 44 μm² per μm³ by 5 eV. The sphere's plasmon needs ε₁ near −3.5 and a small ε₂.", "From 4.92 eV to 6.36 eV, ε₁ is negative for one polarisation and positive for another, and that is the widest of several such stretches. But to count as hyperbolic it has to be larger in size than ε₂ in both, and no such range is 0.05 eV wide. Within that stretch it comes nearest at 5.48 eV, where ε is −1.5 + 10i along a, 0.83 + 9.1i along b and −0.44 + 9.5i along c."]}, "run_times": {"this_property": ["r²SCAN single point with independent-particle optics (16 atoms, 288 k-points, 144-point k-mesh for the optics, 206 bands, k·p interpolation between the k-points): 46 s on 16 vCPUs (AMD EPYC)."]}}